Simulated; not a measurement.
{"formula": "CaHf(SO4)3", "space_group": "R3c", "property": "electronic permittivity and Born charges", "method": {"name": "HSE06 perturbation theory, with the ions held, on the structure from r²SCAN", "program": "dft", "known_error": "In our tests of HSE06 on 19 crystals without moments, the electronic permittivity was typically 2% from the measured one, and at worst 35% too low."}, "notes": ["The indices and the reflectance, at normal incidence, hold well below the gap and above the vibrations, and the polarisability is by Clausius and Mossotti's relation. A single permittivity is a mean over directions, and the single index and the reflectance follow from the mean electronic permittivity. The principal indices are listed lowest first, and the birefringence is their spread.", "Tensors have x along a and y in the plane of a and b, and a Born tensor is that of the atom at its site's listed position, with a row for each direction of the field. An element's sites are numbered in the structure's order.", "The structure's stability wasn't tested in HSE06.", "The values leave out spin–orbit coupling.", "The remaining notes are on the crystal's structure and ground state.", "The gap in r²SCAN is typically 20 to 30% too narrow, by our tests."], "values": {"electronic_permittivity": 2.34, "refractive_index": 1.53, "principal_refractive_indices": [1.525, 1.53, 1.53], "birefringence": 0.004, "reflectance_below_the_gap": 0.044, "electronic_polarisability_Å3_per_formula_unit": 20.0, "electronic_permittivity_tensor": [[2.34, 0, 0], [0, 2.34, 0], [0, 0, 2.33]], "born_charges_e": [{"site": "Ca", "mean": 2.65, "tensor": [[2.72, 0.02, 0], [-0.02, 2.72, 0], [0, 0, 2.5]]}, {"site": "Hf", "mean": 5.57, "tensor": [[5.49, -0.54, 0], [0.54, 5.49, 0], [0, 0, 5.71]]}, {"site": "S", "mean": 4.07, "tensor": [[3.57, 0.13, -0.12], [-0.03, 4.63, 0.87], [-0.38, 0.91, 4.0]]}, {"site": "O1", "mean": -1.4, "tensor": [[-1.33, 0.38, 0.46], [0.34, -1.17, -0.39], [0.34, -0.41, -1.7]]}, {"site": "O2", "mean": -2.02, "tensor": [[-1.2, 0.81, 0.4], [0.87, -3.26, -1.24], [0.53, -1.4, -1.6]]}, {"site": "O3", "mean": -1.47, "tensor": [[-1.11, -0.4, -0.28], [-0.38, -2.21, -0.45], [-0.36, -0.56, -1.1]]}, {"site": "O4", "mean": -1.92, "tensor": [[-1.21, -0.56, -0.62], [-0.62, -2.2, -1.43], [-0.65, -1.28, -2.34]]}]}, "structure": {"cell": {"a": 8.948, "c": 23.542}, "sites": [["Ca", "6a", 0, 0, -0.0015], ["Hf", "6a", 0, 0, 0.2103], ["S", "18b", 0.0702, 0.3718, 0.2763], ["O", "18b", 0.0279, 0.207, 0.5617], ["O", "18b", 0.0786, 0.2126, 0.2616], ["O", "18b", 0.0914, 0.4363, 0.6277], ["O", "18b", 0.194, 0.452, 0.3253]], "relaxed_in": "r²SCAN", "starting_structure": "a calculated one from the Materials Project"}, "ground_state": {"method": "r²SCAN", "program": "dft", "energy_above_hull_meV_per_atom": 0, "magnetic_order": "none"}, "run_times": {"this_property": ["HSE06 single point (34 atoms, 9 k-points): 29 s on 16 vCPUs (AMD EPYC).", "HSE06 DFPT permittivity and Born charges with their ground state (34 atoms, 9 k-points, further k-points of its own for the field's response): 93 s on 32 vCPUs (Intel Xeon).", "Together these used 57 vCPU-minutes."]}}